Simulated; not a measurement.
{"title": "H* + H* → H₂(g), at neighbouring atoms of two dimers in one row (Si–H and Ge–H) on H-covered Si₀.₅Ge₀.₅(001)-2×1, strained to the lattice of Si (−2.0%)", "sort": "recombinative desorption", "process": "epitaxy on Si₀.₅Ge₀.₅ from the vapour, or its doping, pretreatment or contamination", "equation": "H* + H* → H₂(g)", "surface": "H-covered Si₀.₅Ge₀.₅(001)-2×1, strained to the lattice of Si (−2.0%): rows of dimers, eight to a cell. Each dangling bond bears H. The site is neighbouring atoms of two dimers in one row (Si and Ge), which each bear H. In the equation, * marks a group on the surface.", "series": [{"series": "recombinative desorption, as the crystal changes (reaction: H* + H* → H₂(g); face: (001)-2×1; cover of the other sites: H; strain: that of growth on Si; at neighbouring atoms of two dimers in one row (Si–H and Ge–H))", "what_changes": "the crystal", "here": "Si₀.₅Ge₀.₅"}, {"series": "recombinative desorption, as the site's atoms change (reaction: H* + H* → H₂(g); crystal: Si₀.₅Ge₀.₅; face: (001)-2×1; cover of the other sites: H; site: neighbouring atoms of two dimers in one row; strain: that of growth on Si)", "what_changes": "the site's atoms", "here": "at neighbouring atoms of two dimers in one row (Si–H and Ge–H)"}, {"series": "recombinative desorption, as the site changes (reaction: H* + H* → H₂(g); crystal: Si₀.₅Ge₀.₅; face: (001)-2×1; cover of the other sites: H; site's atoms: Si and Ge; strain: that of growth on Si)", "what_changes": "the site", "here": "at neighbouring atoms of two dimers in one row (Si–H and Ge–H)"}, {"series": "recombinative desorption, as the cover of the other sites changes (reaction: H* + H* → H₂(g); crystal: Si₀.₅Ge₀.₅; face: (001)-2×1; strain: that of growth on Si; at neighbouring atoms of two dimers in one row (Si–H and Ge–H))", "what_changes": "the cover of the other sites", "here": "H"}, {"series": "recombinative desorption, as the reaction changes (crystal: Si₀.₅Ge₀.₅; face: (001)-2×1; cover of the other sites: H; site: neighbouring atoms of two dimers in one row; site's atoms: Si and Ge; strain: that of growth on Si)", "what_changes": "the reaction", "here": "H* + H* → H₂(g), at neighbouring atoms of two dimers in one row (Si–H and Ge–H)"}], "method": {"slab": "The slab has 7 atomic layers, and was built, before its strain, at the weighted mean of the r²SCAN+rVV10 lattice constants of Si and Ge. Its atoms are in one fixed random arrangement, apart from the site's, and other arrangements would give other values. Its lowest two layers are held, as is the underside's ending of H. The top's reconstruction and cover were chosen, and weren't tested against others. For this record DFT relaxed all but the 64 held atoms of the slab's 160 (Ge₅₇Si₅₅H₄₈), in a periodic cell of 15.37 by 15.37 Å at 90° (2.36 nm²) that is 22.5 Å high.", "dft": "Plane-wave PAW DFT in our DFT code, with a cutoff of 510 eV (around which the plane waves fade out), the single k-point (0.25, 0.25), Gaussian smearing of 0.02 eV and a dipole correction. Each gas is one molecule in a box, at the same cutoff. Structures were converged on r²SCAN+rVV10's own forces, to 0.03 eV/Å unless a doubt says otherwise, by our optimiser, in which a learned potential only chooses the next point. Each energy is then a single point with a search for lower electronic states, magnetic ones included. The values in HSE06-D3(BJ), rev-vdW-DF2 and RPBE are such single points on r²SCAN+rVV10's structures, and not those methods' own minima or saddles. RPBE has no dispersion term, so can put a state that dispersion binds, as it does a large adsorbed molecule, far too high.", "search": "Paths were searched with the potential PET-MAD (PET-MAD-S 1.6, learned from r²SCAN without spin), with D3(BJ) added. From 1 choice of reacting atoms it relaxed 95 poses with the bonds half made, tried to climb from 1 of them to saddles, and drove the bonds from 10 other starts, and found 11 paths, repeats included. One of the lowest paths was then tried in DFT. Each saddle has a negative curvature in DFT, and was followed down on both sides. A lower path, or another reaction altogether, may exist.", "clusters": "A value “on a cluster” is the slab's in HSE06-D3(BJ), plus the named method's less HSE06-D3(BJ)'s on H16Ge5Si4, which is cut from each structure around the reacting atoms, with H on its 12 cut bonds. A gas is its own cluster. Those runs are our DFT code's, all-electron and scalar-relativistic, with the functionals in x2c-TZVPPall with added diffuse functions, and with no counterpoise correction. Whatever the cluster leaves out, such as most of a molecule's binding by dispersion, stays the hybrid's. As a test of the cut, the change from r²SCAN+rVV10 to HSE06-D3(BJ) in the barrier differs by 0.08 eV between cluster and slab, or 4% of that value.", "zero_point_terms": "They are harmonic, from the vibrations of 11 atoms at and around the reacting bonds, with all the others held. Each is for r²SCAN+rVV10's own states, and needn't suit a method whose value is between others."}, "known_errors": ["This sort of step missed our check against measurements. Against 6 measured barriers to the desorption of H₂ from Si, Ge and diamond, and of HCl and HBr from Ge, with zero-point terms added and the lowest of our mechanisms for each, r²SCAN+rVV10 was off by 0.33 eV on average (15% of their mean size), and too high in 4. On the same structures the error was 0.34 eV (15%) in HSE06-D3(BJ), 0.43 eV (19%) in rev-vdW-DF2, 0.49 eV (21%) in RPBE. Of 8 differences over 0.3 eV between those cases, r²SCAN+rVV10 had the right sign in 8, and was off by 0.63 eV (39%) on average. Most of the references rest on desorption peaks with an assumed prefactor, and are uncertain by about 15%. The largest misses, on diamond, are each for one mechanism. ", "In 94 random steps of this kind, a second search with two to four times the tries found a path more than 0.1 eV lower, or one with no barrier, in 6, where barriers averaged 1.0 eV. Six slower ones hadn't ended, and neither search can find a mechanism that wasn't among its routes.", "On our structures, mostly of non-metals, VASP's single points repeated 133 of r²SCAN+rVV10's barriers to 0.008 eV on average (1% of their mean size), and 159 reaction energies to 0.012 eV (1%). A finer k-mesh moved such values by under 0.01 eV on average (under 1%), and by 0.17 eV at most.", "Energies are electronic ones, extrapolated to no smearing, with no zero-point, thermal or entropy terms and no spin–orbit coupling. They hold for this slab and coverage, and the slab's size wasn't varied for this case."], "reacting_bonds": {"site_and_mechanism": "the two groups join and leave", "bonds_to_form": ["H159–H160"], "bonds_to_break": ["Si11–H159", "Ge15–H160"]}, "outcome": "One saddle was found on the path. The path's largest rise is from the surface before the step to the products apart.", "values": [{"quantity": "barrier", "definition": "The energy of the saddle less that of the surface before the step.", "eV": {"r²SCAN+rVV10": 2.03, "HSE06-D3(BJ)": 2.01, "rev-vdW-DF2": 1.67, "RPBE": 1.71, "ωB97M-V on a cluster": 2.35}, "agreement": "The slab's 3 methods with dispersion span 0.36 eV, or 18% of r²SCAN+rVV10's value.", "zero_point_term_to_add_eV": {"r²SCAN+rVV10": -0.08}}, {"quantity": "reverse barrier", "definition": "The energy of the saddle less that of the path's end.", "eV": {"r²SCAN+rVV10": 0.02, "HSE06-D3(BJ)": 0.0, "rev-vdW-DF2": -0.18, "RPBE": -0.12, "ωB97M-V on a cluster": null}, "agreement": "The slab's 3 methods with dispersion lie on both sides of zero, and span 0.20 eV.", "zero_point_term_to_add_eV": {"r²SCAN+rVV10": 0.04}}, {"quantity": "largest rise", "definition": "Each method's own largest rise from one state to a later one, between the reactants and the products, among the states that it calculated. In r²SCAN+rVV10 it's from the surface before the step to the products apart.", "eV": {"r²SCAN+rVV10": 2.07, "HSE06-D3(BJ)": 2.11, "rev-vdW-DF2": 1.93, "RPBE": 1.83, "ωB97M-V on a cluster": null}, "agreement": "The slab's 3 methods with dispersion span 0.18 eV, or 9% of r²SCAN+rVV10's value.", "zero_point_term_to_add_eV": {"r²SCAN+rVV10": -0.15}}, {"quantity": "reaction energy", "definition": "The energy of the products apart less that of the surface before the step. It's negative where the step releases energy. The surface after is the lowest of 3 relaxed forms.", "eV": {"r²SCAN+rVV10": 2.07, "HSE06-D3(BJ)": 2.11, "rev-vdW-DF2": 1.93, "RPBE": 1.78, "ωB97M-V on a cluster": null}, "agreement": "The slab's 3 methods with dispersion agree on the sign, and span 0.18 eV, or 9% of r²SCAN+rVV10's value. RPBE, without dispersion, has the same sign as r²SCAN+rVV10.", "zero_point_term_to_add_eV": {"r²SCAN+rVV10": -0.15}}, {"quantity": "reaction energy before anything leaves", "definition": "The energy of the path's end less that of the surface before the step.", "eV": {"r²SCAN+rVV10": 2.01, "HSE06-D3(BJ)": 2.02, "rev-vdW-DF2": 1.85, "RPBE": 1.83, "ωB97M-V on a cluster": null}, "agreement": "The slab's 3 methods with dispersion agree on the sign, and span 0.17 eV, or 8% of r²SCAN+rVV10's value. RPBE, without dispersion, has the same sign as r²SCAN+rVV10.", "zero_point_term_to_add_eV": {"r²SCAN+rVV10": -0.11}}, {"quantity": "desorption energy of what leaves", "definition": "The energy of the products apart less that of the path's end. It includes the surface's relaxation afterwards, and no barrier to it was searched for.", "eV": {"r²SCAN+rVV10": 0.05, "HSE06-D3(BJ)": 0.09, "rev-vdW-DF2": 0.08, "RPBE": -0.04, "ωB97M-V on a cluster": null}, "agreement": "The slab's 3 methods with dispersion agree on the sign, and span 0.04 eV. RPBE, without dispersion, has the opposite sign to r²SCAN+rVV10.", "zero_point_term_to_add_eV": {"r²SCAN+rVV10": -0.03}}], "rate_constants": {"about": "log₁₀ of rates in s⁻¹ over one saddle at one site, by harmonic transition-state theory. Each takes its method's energies, and r²SCAN+rVV10's quantum vibrations of the atoms that the zero-point terms cover, with those under 50 cm⁻¹ raised to that. The spread is that of the methods with dispersion. It isn't the whole error, since tunnelling, other paths, anharmonic motion and the other atoms' entropy are left out. None is given where a barrier is too low for the theory, or from a molecule that the method binds by under 3kT. They haven't been checked against measurements, and aren't rates of growth or etching.", "tables": [{"of": "From the surface before the step over the saddle.", "rates": [{"celsius": 400, "log10_per_second": {"r²SCAN+rVV10": -0.9, "HSE06-D3(BJ)": -0.8, "rev-vdW-DF2": 1.8, "RPBE": 1.5, "ωB97M-V on a cluster": -3.3}, "spread_in_decades": 5.1}, {"celsius": 600, "log10_per_second": {"r²SCAN+rVV10": 2.6, "HSE06-D3(BJ)": 2.7, "rev-vdW-DF2": 4.7, "RPBE": 4.5, "ωB97M-V on a cluster": 0.8}, "spread_in_decades": 3.9}, {"celsius": 800, "log10_per_second": {"r²SCAN+rVV10": 4.8, "HSE06-D3(BJ)": 4.9, "rev-vdW-DF2": 6.5, "RPBE": 6.3, "ωB97M-V on a cluster": 3.3}, "spread_in_decades": 3.2}, {"celsius": 1000, "log10_per_second": {"r²SCAN+rVV10": 6.3, "HSE06-D3(BJ)": 6.4, "rev-vdW-DF2": 7.8, "RPBE": 7.6, "ωB97M-V on a cluster": 5.1}, "spread_in_decades": 2.7}]}]}, "notes": ["Where two minima follow each other on the path, the saddle between them wasn't located. They can differ in conformation or in bonding.", "ωB97M-V on a cluster gave no energy for the path's end and the surface after the step. A closed shell or a doublet on the cluster can't stand for the slab's spin."], "states": {"about": "All of these are r²SCAN+rVV10's, unless a key names another method. An atom's number is its place in the cell, and a bonded neighbour is any atom within about 1.3 times the sum of the covalent radii, which at a saddle can be a mere contact. Energies count from the surface before the step, with any arriving gas far away. An imaginary wavenumber is from DFT's curvature along a direction that the optimiser's model gave, so its size is a lower limit. Stiff vibrations are the harmonic ones above 1300 cm⁻¹, of the atoms around the reacting bonds alone. Bader's charges are left out where their basins were doubtful, and on a slab with covalent bonds between like atoms, where their signs can mislead. Löwdin's are on another scale, and are too positive by the electrons that their orbitals miss, as their mean shows. Atoms' moments are Hirshfeld's. A slab's gap and edges are those of the whole thin slab at its k-points, surface states and underside included, so they aren't the material's own. Those points omit Γ, so they can overstate even the slab's gap, and serve only to compare states. Where a molecule has no bound empty level, its LUMO is a state of its box. The dipole is the whole cell's, and is positive where its positive end is on top.", "in_order": [{"state": "the surface before the step", "is": "a minimum", "energy_eV": 0.0, "lengths_Å": {"H159–H160": 3.74, "Si11–H159": 1.49, "Ge15–H160": 1.53}, "stiff_vibrations_per_cm": [2060, 2064, 2069, 2162], "bonded_neighbours_Å": {"Si11": "H159 1.49, Si27 2.34, Ge23 2.38, Ge12 2.43", "Ge15": "H160 1.53, Si31 2.38, Si27 2.38, Ge16 2.48", "H159": "Si11 1.49", "H160": "Ge15 1.53"}, "loewdin_charges_e": {"Si11": 0.2, "Ge15": 0.04, "H159": -0.04, "H160": -0.01, "mean of all atoms": 0.03}, "gap_eV": {"r²SCAN+rVV10": 1.87, "HSE06-D3(BJ)": 2.29}, "band_edges_from_the_vacuum_eV": {"r²SCAN+rVV10": {"highest_filled": -5.04, "lowest_empty": -3.18}, "HSE06-D3(BJ)": {"highest_filled": -5.25, "lowest_empty": -2.96}}, "dipole_e_Å": 0.25}, {"state": "the path's start", "is": "a minimum", "energy_eV": 0.0, "lengths_Å": {"H159–H160": 3.74, "Si11–H159": 1.49, "Ge15–H160": 1.53}}, {"state": "the saddle", "is": "a saddle", "energy_eV": 2.03, "lengths_Å": {"H159–H160": 0.78, "Si11–H159": 2.37, "Ge15–H160": 2.5}, "angles_deg": {"Si11–H159–H160": 120, "Ge15–H160–H159": 136}, "imaginary_wavenumber_per_cm": 93, "stiff_vibrations_per_cm": [2042, 2069, 3754], "bonded_neighbours_Å": {"Si11": "Si27 2.30, Ge23 2.35, Ge12 2.42", "Ge15": "Si27 2.41, Si31 2.43, Ge16 2.53", "H159": "H160 0.78", "H160": "H159 0.78"}, "loewdin_charges_e": {"Si11": 0.21, "Ge15": -0.16, "H159": 0.01, "H160": 0.05, "mean of all atoms": 0.03}, "gap_eV": {"r²SCAN+rVV10": 0.99, "HSE06-D3(BJ)": 1.32}, "dipole_e_Å": 0.2}, {"state": "intermediate 1", "is": "a minimum", "energy_eV": 2.02, "lengths_Å": {"H159–H160": 0.75, "Si11–H159": 2.84, "Ge15–H160": 2.96}}, {"state": "the path's end", "is": "a minimum", "energy_eV": 2.01, "lengths_Å": {"H159–H160": 0.74, "Si11–H159": 3.33, "Ge15–H160": 3.45}, "stiff_vibrations_per_cm": [2059, 2065, 4367], "bonded_neighbours_Å": {"Si11": "Si27 2.32, Ge23 2.36, Ge12 2.43", "Ge15": "Si31 2.38, Si27 2.38, Ge16 2.49", "H159": "H160 0.74", "H160": "H159 0.74"}, "loewdin_charges_e": {"Si11": 0.07, "Ge15": -0.03, "H159": 0.03, "H160": 0.03, "mean of all atoms": 0.03}, "moments_muB": {"cell": 0.0, "Si11": 0.56, "Ge15": -0.52}, "gap_eV": {"r²SCAN+rVV10": 0.95, "HSE06-D3(BJ)": 1.3}, "dipole_e_Å": 0.22}, {"state": "the surface after the step", "is": "a minimum", "stiff_vibrations_per_cm": [2060, 2064], "bonded_neighbours_Å": {"Si11": "Si27 2.32, Ge23 2.36, Ge12 2.43", "Ge15": "Si31 2.38, Si27 2.38, Ge16 2.49"}, "loewdin_charges_e": {"Si11": 0.07, "Ge15": -0.03, "mean of all atoms": 0.03}, "moments_muB": {"cell": 0.0, "Si11": 0.58, "Ge15": -0.53}, "gap_eV": {"r²SCAN+rVV10": 0.97, "HSE06-D3(BJ)": 1.33}, "band_edges_from_the_vacuum_eV": {"r²SCAN+rVV10": {"highest_filled": -5.03, "lowest_empty": -4.07}, "HSE06-D3(BJ)": {"highest_filled": -5.21, "lowest_empty": -3.88}}, "dipole_e_Å": 0.22}, {"state": "the leaving gas", "is": "a molecule of H₂", "lengths_Å": {"H159–H160": 0.74}, "stiff_vibrations_per_cm": [4433], "bonded_neighbours_Å": {"H159": "H160 0.74", "H160": "H159 0.74"}, "loewdin_charges_e": {"H159": 0.04, "H160": 0.04, "mean of all atoms": 0.04}, "homo_lumo_gap_eV": {"r²SCAN+rVV10": 10.91, "HSE06-D3(BJ)": 11.49}}]}, "structures": {"about": "Positions in Å of the reacting groups and the atoms that hold them, with the vacuum along +z. The slab is periodic in its plane, so two bonded atoms may be printed a cell apart. The minima and saddles are r²SCAN+rVV10's.", "the path's start": "Si11 8.41 7.75 15.33; Ge12 10.84 7.72 15.36; Ge15 8.41 11.54 15.31; Ge16 10.89 11.55 15.29; Ge23 7.80 5.79 14.13; Si27 7.84 9.61 14.03; Si31 7.84 13.45 14.02; H159 7.84 7.80 16.71; H160 7.83 11.54 16.73", "the saddle": "Si11 8.51 7.79 15.00; Ge12 10.91 7.73 15.31; Ge15 8.29 11.52 15.58; Ge16 10.81 11.56 15.33; Ge23 7.76 5.73 14.13; Si27 7.82 9.75 14.02; Si31 7.86 13.37 14.07; H159 8.03 8.81 17.08; H160 7.98 9.58 17.14", "the path's end": "Si11 8.42 7.73 15.28; Ge12 10.85 7.71 15.36; Ge15 8.41 11.54 15.32; Ge16 10.90 11.56 15.30; Ge23 7.79 5.77 14.12; Si27 7.82 9.61 14.06; Si31 7.84 13.45 14.01; H159 6.05 9.24 17.07; H160 5.89 9.96 17.07"}, "run_times": ["relaxations with the learned potential PET-MAD and D3(BJ) (160 atoms): 33 s on 8 vCPUs (AMD EPYC).", "search for the step's paths with the learned potential PET-MAD and D3(BJ) (160 atoms): 691 s on 16 vCPUs (AMD EPYC).", "r²SCAN+rVV10 relaxation in our DFT code, with the learned potential PET-MAD choosing the steps, 4 runs (158 to 160 atoms): 102 to 486 s each on 16 vCPUs (AMD EPYC, Intel Xeon).", "r²SCAN+rVV10 single point in our DFT code, with a search for lower electronic states, 9 runs (158 to 160 atoms): 196 to 1,146 s each on 16 vCPUs (AMD EPYC, Intel Xeon).", "r²SCAN+rVV10 search for saddles and their ends in our DFT code, with the learned potential PET-MAD choosing the steps (160 atoms): 8,683 s on 16 vCPUs (AMD EPYC).", "r²SCAN+rVV10 relaxation of a molecule in our DFT code, with the learned potential PET-MAD choosing the steps (2 atoms): 27 s on 8 vCPUs (AMD EPYC).", "r²SCAN+rVV10 single point of a molecule in our DFT code, with a search for lower electronic states (2 atoms): 31 s on 8 vCPUs (AMD EPYC).", "rev-vdW-DF2 single point of a molecule in our DFT code, with a search for lower electronic states (2 atoms): 16 s on 8 vCPUs (AMD EPYC).", "RPBE single point of a molecule in our DFT code, with a search for lower electronic states (2 atoms): 10 s on 8 vCPUs (AMD EPYC).", "HSE06-D3(BJ) single point of a molecule in our DFT code, with a search for lower electronic states (2 atoms): 16 s on 8 vCPUs (AMD EPYC).", "rev-vdW-DF2 single point in our DFT code, with a search for lower electronic states (160 atoms): 164 s on 16 vCPUs (AMD EPYC).", "RPBE single point in our DFT code, with a search for lower electronic states (160 atoms): 130 s on 16 vCPUs (AMD EPYC).", "HSE06-D3(BJ) single point in our DFT code, with a search for lower electronic states (160 atoms): 28 s on one H200.", "rev-vdW-DF2 single points on 3 structures in our DFT code, with a search for lower electronic states (160 atoms): 750 s on 16 vCPUs (AMD EPYC).", "RPBE single points on 3 structures in our DFT code, with a search for lower electronic states (160 atoms): 892 s on 16 vCPUs (AMD EPYC).", "HSE06-D3(BJ) single points on 3 structures in our DFT code, with a search for lower electronic states (160 atoms): 75 s on one H200.", "r²SCAN+rVV10 force constants by finite differences in our DFT code, 4 runs (158 to 160 atoms): 1,304 to 4,619 s each on 16 vCPUs (AMD EPYC).", "r²SCAN+rVV10 force constants by finite differences in our DFT code (2 atoms): 32 s on 8 vCPUs (AMD EPYC).", "single points of a molecule or a capped cluster in HSE06-D3(BJ), ωB97M-V, r²SCAN+rVV10, in a triple-zeta basis, in our DFT code, 3 runs (2 to 25 atoms): 6 to 78 s each on 8 vCPUs (AMD EPYC)."]}